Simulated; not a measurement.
{"formula": "K4Ge(P2S6)2", "space_group": "C2/c", "property": "electric field gradients and quadrupole couplings", "method": {"name": "r²SCAN+rVV10", "program": "dft", "known_error": "In our tests on 74 crystals, 83 quadrupole couplings of various elements lay typically 10% from the measured ones, and within 25% four times in five, though small ones can be far off."}, "notes": ["The gradients are for atoms at rest. Vzz is the tensor's principal value of largest size. A coupling is the size of eQVzz/h, for the isotope's tabulated quadrupole moment Q (Stone, IAEA, INDC(NDS)-0833, 2021). A site's number counts its element's sites in the structure's order.", "The remaining notes are on the crystal's structure and ground state.", "The gap in r²SCAN+rVV10 is typically 20 to 30% too narrow, by our tests."], "caution": "Some of these results are doubtful; see the notes after them.", "values": {"sites": {"K1": {"Vzz_1e21_V_per_m2": 0.62, "asymmetry": 0.72, "Vzz_axis": "at 60° to its shortest bond (to S)", "isotope": "39K", "quadrupole_coupling_size_MHz": 0.907, "highest_NQR_line_MHz": 0.491}, "K2": {"Vzz_1e21_V_per_m2": 0.51, "asymmetry": 0.87, "Vzz_axis": "towards a neighbouring S", "isotope": "39K", "quadrupole_coupling_size_MHz": 0.741, "highest_NQR_line_MHz": 0.414}, "Ge": {"Vzz_1e21_V_per_m2": -3.66, "asymmetry": 0.32, "isotope": "73Ge", "quadrupole_coupling_size_MHz": 17.3, "highest_NQR_line_MHz": 2.87}, "P1": {"Vzz_1e21_V_per_m2": 5.53, "asymmetry": 0.46}, "P2": {"Vzz_1e21_V_per_m2": 6.45, "asymmetry": 0.29}, "S1": {"Vzz_1e21_V_per_m2": 18.6, "asymmetry": 0.18, "isotope": "33S", "quadrupole_coupling_size_MHz": 31.3, "highest_NQR_line_MHz": 15.7}, "S2": {"Vzz_1e21_V_per_m2": -18.8, "asymmetry": 0.43, "isotope": "33S", "quadrupole_coupling_size_MHz": 31.5, "highest_NQR_line_MHz": 16.2}, "S3": {"Vzz_1e21_V_per_m2": 18.5, "asymmetry": 0.16, "isotope": "33S", "quadrupole_coupling_size_MHz": 31.0, "highest_NQR_line_MHz": 15.6}, "S4": {"Vzz_1e21_V_per_m2": -17.4, "asymmetry": 0.51, "isotope": "33S", "quadrupole_coupling_size_MHz": 29.2, "highest_NQR_line_MHz": 15.2}, "S5": {"Vzz_1e21_V_per_m2": 18.5, "asymmetry": 0.18, "isotope": "33S", "quadrupole_coupling_size_MHz": 31.1, "highest_NQR_line_MHz": 15.6}, "S6": {"Vzz_1e21_V_per_m2": 18.8, "asymmetry": 0.21, "isotope": "33S", "quadrupole_coupling_size_MHz": 31.5, "highest_NQR_line_MHz": 15.9}}}, "structure": {"cell": {"a": 11.992, "b": 7.764, "c": 23.176, "beta": 99.81}, "sites": [["K", "8f", 0.0972, 0.0883, 0.1857], ["K", "8f", 0.1845, 0.4766, 0.545], ["Ge", "4e", 0, 0.541, 0.25], ["P", "8f", 0.0963, 0.2844, 0.8748], ["P", "8f", 0.1494, 0.437, 0.3839], ["S", "8f", 0.0409, 0.2999, 0.4199], ["S", "8f", 0.0678, 0.323, 0.6789], ["S", "8f", 0.0789, 0.2067, 0.9532], ["S", "8f", 0.1444, 0.3748, 0.2918], ["S", "8f", 0.1915, 0.1484, 0.8289], ["S", "8f", 0.1906, 0.0686, 0.5777]], "relaxed_in": "r²SCAN+rVV10", "starting_structure": "a measured one from the Crystallography Open Database"}, "ground_state": {"method": "r²SCAN+rVV10", "program": "dft", "energy_above_hull_meV_per_atom": 0, "magnetic_order": "none"}, "notes_on_the_results": {"notes": ["Where the asymmetry is near 1, Vzz's sign and axis say little."]}, "run_times": {"this_property": ["r²SCAN+rVV10 single point with electric field gradients (42 atoms, 48 k-points): 32 s on 16 vCPUs (AMD EPYC)."]}}